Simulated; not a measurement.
{"formula": "Sr2P7Br", "space_group": "P2_13", "property": "orbital make-up of the electronic states", "method": {"name": "r²SCAN, with Löwdin's projections of the states", "program": "our DFT code", "known_error": "In our tests on 61 crystals, our DFT code and VASP agreed within 0.05 eV on a centre and 1 point on a share nine times in ten, but another choice of orbitals often changes a share by 10 to 60% of itself, and typically moves a centre by 0.1 eV, or by 0.3 for an early metal's d and 0.7 for a metal's p."}, "notes": ["Our DFT code projects the states on free atoms' orbitals, made orthogonal by Löwdin's method, and our own script averages over energy, so counts and shares are approximate.", "A shell's centre is the mean energy of the middle 80% of its filled states, over all its element's atoms, and its marks are the means around their 10% and 90% points. Its count includes its share of the bonds, so a formally empty shell has one too.", "Energies are from the valence-band top, and states are counted down to −17 eV. A shell may have gaps between its marks, so its centre is a mean and needn't be a level. Weight in a distant band can pull a mark far out, and the centre too.", "The shares of the highest filled and the lowest empty state are means over any states that are degenerate with them. Those within 0.3 eV can differ, since a flatter band nearby can outweigh that state.", "The rest of the states lies in shells that aren't named, such as most elements' outer s, or in no orbital, as between the atoms. Most metals' empty p shells aren't projected on, so their neighbours' counts and shares take in part of that weight.", "The empty d shell of Sr is projected on for the shares, and not for the counts.", "The d shell of Sr is wide enough to take in part of the neighbours' states, so its weight in the filled states can be too high.", "These states are calculated without spin–orbit coupling, which would split Br 4p.", "The remaining notes are on the crystal's structure and ground state.", "The gap in r²SCAN is typically 20 to 30% too narrow, by our tests."], "structure": {"cell": {"a": 9.892}, "sites": [["Sr", "4a", 0.087, 0.087, 0.087], ["Sr", "4a", 0.3516, 0.3516, 0.3516], ["P", "4a", 0.5356, 0.5356, 0.5356], ["P", "12b", 0.0572, 0.3819, 0.2175], ["P", "12b", 0.1119, 0.77, 0.2021], ["Br", "4a", 0.9039, 0.9039, 0.9039]], "relaxed_in": "r²SCAN", "starting_structure": "a calculated one from the Materials Project"}, "values": {"filled_shells": {"P 3p": {"electrons_per_atom": 3.6, "centre_eV": null, "lower_mark_eV": null, "upper_mark_eV": -0.4}, "Br 4p": {"electrons_per_atom": 5.7, "centre_eV": -2.45, "lower_mark_eV": -3.3, "upper_mark_eV": -1.4}}, "shares_within_0.3_eV_of_the_valence_band_top_percent": {"P 3p": 85, "Sr 4d": 7, "Br 4p": 3, "the rest": 5}, "shares_within_0.3_eV_of_the_conduction_band_bottom_percent": {"P 3p": 58, "Sr 4d": 21, "Br 4p": 1, "the rest": 20}, "shares_of_the_highest_filled_state_percent": {"P 3p": 86, "Sr 4d": 5, "Br 4p": 3, "the rest": 6}, "shares_of_the_lowest_empty_state_percent": {"P 3p": 55, "Sr 4d": 13, "the rest": 32}}, "ground_state": {"method": "r²SCAN", "program": "our DFT code", "energy_above_hull_meV_per_atom": 0, "magnetic_order": "none"}, "notes_on_the_results": {"notes": ["Part of P 3p lies far down, among the s bands, which pull its lower mark down to −9.0 eV, and can pull its centre too, which comes out at −3.02 eV, so neither is given as a value."]}, "run_times": {"this_property": ["Our DFT code, r²SCAN single point with density of states, 2 runs (40 atoms, 3×3×3 k-mesh, 6×6×6 k-mesh for the density of states): 98 s to 1.7 min each on 16 vCPUs (AMD EPYC).", "Of these, the runs added for the analysis of the shells (methods run: r²SCAN) used 26 vCPU-minutes.", "Of these, the runs added for the analysis of the band edges (methods run: r²SCAN) used 27 vCPU-minutes.", "A calculation may also rest on runs that weren't added for it."]}}